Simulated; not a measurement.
{"formula": "Na4Y3NpSe8", "space_group": "R-3m", "property": "magnetic ordering temperature, exchange couplings and magnons", "method": {"name": "r²SCAN+rVV10 fit to collinear orders' energies, with a classical Monte Carlo", "program": "The DFT code and UppASD 6.0.2", "known_error": "Our tests had too few crystals with such spins to give its error."}, "notes": ["These values belong to the calculated collinear order, which may well not be the real one, and another order would have others.", "The couplings are from the energies of collinear orders, with the relaxed crystal held. 6 runs were made, in cells of up to 32 atoms. The k-meshes have 12 to 16 points.", "The Curie–Weiss temperature is much rougher than an ordering temperature, and can have the wrong sign where couplings compete.", "With the same couplings, quantum spins S would have mean-field and Curie–Weiss temperatures (S + 1)/S times as large as these classical ones.", "The remaining notes are on the crystal's structure and ground state.", "A partly filled 5f shell has several states in r²SCAN, and a calculation can end in one that is up to 0.1 eV per atom above the lowest, with another gap and another ranking of the magnetic orders.", "The ground state's moments on neptunium are the spins alone, without the orbital moments that spin–orbit coupling brings. The real moments on neptunium, and their order, may be quite different, or they may vanish.", "r²SCAN puts the filled 5f levels of neptunium too high and the empty ones too low, so the real gap may be much wider than r²SCAN's.", "With spin–orbit coupling a gap in r²SCAN+rVV10 is usually too narrow, so it needn't be nearer the real one than the gap without.", "r²SCAN+rVV10 can choose the wrong magnetic order, or give one to a crystal that really has none."], "caution": "Some of these results are doubtful; see the notes after them.", "values": {"neel_temperature_K": null}, "structure": {"cell": {"a": 8.295, "c": 20.569}, "sites": [["Na", "3a", 0, 0, 0], ["Na", "9e", 0.5, 0, 0], ["Y", "9d", 0.5, 0, 0.5], ["Np", "3b", 0, 0, 0.5], ["Se", "6c", 0, 0, 0.2443], ["Se", "18h", 0.1636, 0.8364, 0.0884]], "relaxed_in": "r²SCAN+rVV10", "starting_structure": "a calculated one from the Alexandria database"}, "ground_state": {"method": "r²SCAN+rVV10", "program": "dft", "energy_above_hull_meV_per_atom": 3, "magnetic_order": "antiferromagnetic"}, "notes_on_the_results": {"notes": ["Because of the f moments of Np, none of the figures below is given as a value.", "They are fitted to E = −Σ J e·e over pairs of unit vectors, so a positive J favours parallel spins. There are 2 couplings, out to 8.4 Å, which take in those of longer bonds. Of the couplings, 1 is too small to tell from none, and taken as none. The fit misses the energies by 0.25 meV per spin, where those energies span 10 meV per spin. So large a misfit could hide weak couplings that matter, so the results are rough. The spins are Np 4.0 μB, by the orders' net moments. Spin–orbit coupling is left out, and the functional describes the f moments of Np badly, so what follows may be far from the truth.", "The chief couplings in meV, each with the first atom's number of such neighbours and how their spins lie: Np–Np −2.49 (6 at 8.30 Å, 67% opposed).", "All of one atom's couplings add up to: Np +4.99 meV. In such a sum each counts as positive where it favours this order. In the model, parallel spins lie 10.0 meV per spin above this order, with the structure held.", "Cooled in UppASD, the model ends in a spiral or canted state, 1.2 meV per spin below this order. That gain is 33.3% of the cooled state's energy. In that state the Np–Np pairs at 8.30 Å that are parallel in this order have a mean cosine of −0.50, and the Np–Np pairs at 8.30 Å that are opposed in this order have a mean cosine of −0.50.", "In a classical Monte Carlo (UppASD) the cooled state orders at 8.9 K, against 29 K in mean field. That state isn't the collinear order that was calculated. In one direction its order has next to no stiffness, since its layers or chains are hardly coupled or since couplings cancel, and a lone layer or chain of such spins never quite orders. So the Monte Carlo's figure is only an estimate: the temperature at which the order spreads across the finite sample that was simulated, or across one of its layers. Whether and where the real crystal orders would depend on its anisotropy and on quantum fluctuations, which are left out. The Curie–Weiss temperature is −58 K for these classical spins.", "The remaining notes are on the crystal's structure and ground state.", "The spins lie 8.3 Å or more apart and hardly couple, so they would be paramagnetic at all but the lowest temperatures.", "The ground state's band edges weren't searched for again with spin–orbit coupling, so its gap with that may be too wide."]}, "run_times": {"this_property": ["r²SCAN+rVV10 single point, 6 runs (32 atoms, spin-polarised): from 36 s (15 k-points) to 3.4 min (12 k-points) on 16 vCPUs, summing to 9.3 min.", "UppASD, classical Heisenberg Monte Carlo temperature scan with the model's ground state (2 spins and 6 couplings per cell, supercells of some thousands of spins): 95 s on 16 vCPUs (Intel Xeon).", "Together these used 2.9 vCPU-hours."]}}